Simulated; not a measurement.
{"what": "The least recoil energy that knocks SiCl off a surface, as in sputtering and in the ion step of plasma atomic layer etching", "surface": "Si₀.₅Ge₀.₅(100)-(2×1), with one H on each dimer atom, then modified (H replaced by Cl: 4 in the cell, or 3.3 per nm²)", "kick": "It's given to the group SiCl, led by its Si, along the outward normal. All its atoms get the same velocity, whereas a real collision usually hits one. Of a recoil of the Si alone, only 44% would be the motion of the group as a whole, so its threshold could be quite different.", "series": "Other records change the material, its ending, the modifier, its coverage, the kicked atoms or the angle.", "method": "Born–Oppenheimer molecular dynamics in plane-wave PAW DFT, with r²SCAN in VASP, a cutoff of 400 eV and no dipole correction. It has a shifted 2×2 mesh, Gaussian smearing of 0.08 eV, whose free energy it follows, and the PAW files Cl, Ge, H and Si.", "search": "The kicked atoms are given one common velocity, and the rest start still, at 0 K. Velocity Verlet moves them on VASP's forces, with no thermostat and a time step that keeps each move under about 0.1 Å. As bonds stretch, the electrons are solved again from spin-polarised starts, and a lower state is taken. A trial near the threshold then goes back to about where that state became the lower. The energy that it still gains is added to the outward motion of the kicked atoms and their ligands. A trial ends once the leading atom has turned back, or has come clear, with whatever it carries, by 2.5 Å more than the covalent radii's sum and at least 4 Å, or by 0.8 Å less once it's over the whole slab and pulled by under 0.2 eV/Å. One that does neither in 1.6 ps or 700 steps, or that nears the slab's next image, counts as not leaving. One that is clear counts as leaving if it has energy to spare. That is its kinetic energy along the normal, less the binding that remains and the numerical drift of the total energy, of which a hot molecule, or one with atoms that weren't kicked, is charged only its rise's share. The binding comes from the slab and the fragment calculated apart, each neutral and as it stands. Kicks are tried until one that takes it off and one that doesn't lie within 6%. That assumes that a stronger kick never does less, which can fail where the atom runs into others or can take them with it. Where that seemed likely, a weaker kick was tried too.", "limits": "This is one site and one direction, and counts only the first flight. What leaves is taken to be neutral, and the electrons stay in their lowest state that was found. Their total spin is free to change, which a real flight may be too quick for, and would then cost more. There are no vibrations, which would spread the threshold, and no spin–orbit coupling, which would lower it for a heavy open-shell atom. It isn't the ion energy at which sputtering begins, since an ion passes on only part of its energy, and that has to be turned outwards.", "check_against_measurements": "Three thresholds in r²SCAN were checked against electron-beam damage. A threshold's largest part is the energy to free an atom, which was checked by 24 elements' cohesive energies, without zero-point or spin–orbit terms. In r²SCAN those are a mean of 0.36 eV (6%) off, and the differences between elements 0.51 eV (25%), of which 94% have the right sign. The three thresholds meet the marks that were set beforehand, and those differences miss theirs, of 20%. Neither check has a surface of this sort, so it's unchecked.", "slab": "Cl₄Ge₂₈H₂₀Si₂₈, over 122 Å². The slab was cut from the bulk crystal, with 7 atomic layers and an H-capped back. The lowest 2 layers and their H are held. Of the surface before its modification: The alloy is one random arrangement, with each layer half Ge and every dimer Si–Ge, whereas Ge gathers at a real face. The modified layer is the lowest, in r²SCAN+rVV10 in our DFT code, of those that learned potentials proposed after 4,977 trial structures. A plasma leaves a layer that is less ordered, and often thicker. Its lattice is r²SCAN+rVV10's, from our DFT code. Its free atoms were relaxed in r²SCAN in VASP, to a largest force of 0.04 eV/Å.", "threshold_in_r²SCAN": {"eV": 7.84, "between_eV": [7.627, 8.046], "found": "as the middle of those two kicks, to within 2.7%", "the_Si_leaves_just_above_it_as": "SiCl", "ratio_to_the_frozen_removal_energy": 1.34}, "the_kicked_atoms": {"about": "In r²SCAN, before the kick. Bonds are judged by distance, up to 1.25 times the covalent radii's sum, but none is counted between a compound's cations, and only one for an H on a non-metal. Bader's charges scatter by about 0.1 e between like atoms, and divide a bond between the host's own atoms unreliably.", "kicked_mass_Da": 63.5, "depth_of_the_Si_under_the_highest_atom_Å": 1.93, "bonds_to_the_rest_Å": {"Si–Ge": [2.38, 2.4, 2.45]}, "bonds_within_the_group_Å": {"Si–Cl": [2.07]}, "Bader_charges_e": {"the_kicked_Si": 0.95, "the_whole_group": 0.2, "mean_of_the_atoms_that_hold_it": {"Ge": -0.11}}, "the_slab's_gap_on_these_k_points_eV": 1.58}, "frozen_removal_energy": {"about": "The energy to take the kicked atoms far away with every atom frozen, theirs and the slab's, as single points on the r²SCAN structure. The slab and the free atoms are each neutral, and each the lowest that a few starting spins led to. The other methods start from r²SCAN's electronic states, and only rVV10 has long-range dispersion. Nothing relaxes, so it's more than a desorption energy.", "eV": {"r²SCAN": 5.85, "r²SCAN+rVV10": 6.08, "PBEsol": 5.8, "RPBE": 4.93, "HSE06": 5.91}, "the_methods": "agree that it costs energy", "spread_eV": 1.14, "spread_%_of_r²SCAN's": 19.6, "moments_in_r²SCAN_μB": {"free SiCl": 1, "the slab that is left": 1.0}}, "trials_in_r²SCAN": [{"kick_eV": 7.627, "outcome": "the Si turned back", "after_fs": 244, "steps_calculated": 113, "highest_rise_of_the_group's_centre_Å": 3.74, "gained_by_changes_of_spin_state_eV": 0.03, "drift_of_the_total_energy_%_of_the_kick": 0.9}, {"kick_eV": 8.046, "outcome": "SiCl leaves", "after_fs": 212, "steps_calculated": 99, "highest_rise_of_the_group's_centre_Å": 4.58, "kinetic_energy_along_the_normal_eV": 0.34, "binding_that_remains_eV": 0.14, "spare_eV": 0.16, "gained_by_changes_of_spin_state_eV": 0.07, "drift_of_the_total_energy_%_of_the_kick": 0.8}, {"kick_eV": 8.489, "outcome": "SiCl leaves", "after_fs": 148, "steps_calculated": 70, "highest_rise_of_the_group's_centre_Å": 4.2, "kinetic_energy_along_the_normal_eV": 1.14, "binding_that_remains_eV": 0.2, "spare_eV": 0.89, "gained_by_changes_of_spin_state_eV": 0.04, "drift_of_the_total_energy_%_of_the_kick": 0.7}], "the_slowest_flight_that_left": {"about": "In r²SCAN, after the kick of 8.046 eV. The rise, the kinetic energy and the pull are along the normal, for the centre of mass of the kicked atoms with any ligands that hung on them, less any that have broken away. Their moment is that within the PAW spheres, which hold only part of it.", "columns": ["fs", "rise_Å", "kinetic_energy_eV", "the_cell's_potential_energy_eV", "pull_back_eV_per_Å", "moment_μB"], "rows": [[10.31, 0.5, 7.18, 0.84, 3.14, 0.0], [23.69, 1.08, 4.97, 2.75, 4.17, 0.0], [36.5, 1.52, 3.35, 4.21, 2.49, 0.0], [54.1, 2.03, 2.33, 5.13, 1.62, 0.1], [73.9, 2.52, 1.69, 5.37, 1.1, 0.0], [98.1, 3.02, 1.19, 5.84, 0.84, 0.0], [126.7, 3.52, 0.81, 6.27, 0.71, 0.19], [161.9, 4.01, 0.54, 6.41, 0.45, 0.21], [205.9, 4.52, 0.36, 6.63, 0.24, 0.28]], "hardest_pull_eV_per_Å": 4.17, "at_a_rise_of_Å": 1.08, "as_SiCl_comes_clear": {"angle_from_the_normal_deg": 49, "kinetic_energy_of_its_sideways_motion_eV": 0.45, "kinetic_energy_of_its_rotation_and_vibration_eV": 0.22, "kinetic_energy_of_the_slab_eV": 0.64, "largest_move_of_an_atom_of_the_slab_Å": 1.06}}, "tests_of_the_method": {"The frozen removal energy in r²SCAN on a Γ-centred 3×3 mesh": {"eV": 5.84, "difference_eV": -0.01, "difference_%": -0.1}, "The whole search in PBEsol, on the slab relaxed in it at the same lattice": {"eV": 7.7, "difference_eV": -0.13, "difference_%": -1.7, "between_eV": [7.613, 8.032], "note": "The kicks that were tried don't resolve this difference."}, "The whole search in RPBE, on the slab relaxed in it at the same lattice": {"eV": 6.46, "difference_eV": -1.38, "difference_%": -17.6, "between_eV": [6.283, 6.629]}}, "structure": {"about": "In Å, with atoms counted from 0.", "cell": [[11.067, 0.0, 0.0], [0.0, 11.067, 0.0], [0.0, 0.0, 25.0]], "symbols": ["Si", "Si", "Ge", "Si", "Ge", "Si", "Ge", "Ge", "Ge", "Si", "Ge", "Si", "Si", "Si", "Ge", "Ge", "H", "H", "H", "H", "H", "H", "H", "H", "H", "H", "H", "H", "H", "H", "H", "H", "Si", "Ge", "Ge", "Si", "Ge", "Si", "Si", "Ge", "Si", "Ge", "Si", "Ge", "Si", "Ge", "Ge", "Si", "Ge", "Si", "Si", "Ge", "Si", "Ge", "Ge", "Si", "Ge", "Si", "Si", "Ge", "Ge", "Ge", "Si", "Si", "Si", "Ge", "Si", "Ge", "Si", "Ge", "Si", "Ge", "H", "H", "Cl", "H", "Cl", "Cl", "Cl", "H"], "positions": [[8.3, 5.533, 2.959], [0.0, 8.3, 2.959], [8.3, 0.0, 2.959], [0.0, 2.767, 2.959], [2.767, 5.533, 2.959], [5.533, 8.3, 2.959], [2.767, 0.0, 2.959], [5.533, 2.767, 2.959], [9.683, 4.15, 4.343], [1.383, 6.917, 4.343], [9.683, 9.683, 4.343], [1.383, 1.383, 4.343], [4.15, 4.15, 4.343], [6.917, 6.917, 4.343], [4.15, 9.683, 4.343], [6.917, 1.383, 4.343], [7.483, 4.721, 2.046], [9.133, 6.326, 2.044], [0.831, 9.102, 2.049], [10.237, 7.505, 2.044], [7.467, 10.225, 2.018], [9.121, 0.841, 2.006], [10.257, 1.954, 2.036], [0.807, 3.582, 2.037], [3.584, 6.371, 2.0], [1.93, 4.685, 2.029], [6.342, 9.119, 2.042], [4.724, 7.488, 2.036], [1.928, 10.234, 2.017], [3.598, 0.842, 2.015], [6.372, 3.599, 2.017], [4.704, 1.916, 2.021], [0.052, 5.514, 5.702], [2.755, 8.277, 5.743], [11.066, 0.044, 5.76], [2.722, 2.809, 5.674], [5.536, 5.532, 5.72], [8.255, 8.303, 5.687], [5.548, 11.048, 5.714], [8.335, 2.739, 5.788], [1.364, 4.129, 7.133], [4.165, 6.917, 7.221], [1.399, 9.702, 7.059], [4.116, 1.386, 6.986], [6.937, 4.164, 7.062], [9.663, 6.9, 6.986], [6.904, 9.669, 7.169], [9.719, 1.398, 7.23], [2.729, 5.491, 8.614], [5.537, 8.306, 8.643], [2.768, 11.055, 8.362], [5.537, 2.775, 8.369], [8.277, 5.543, 8.362], [11.053, 8.324, 8.367], [8.34, 11.06, 8.635], [0.037, 2.763, 8.578], [4.214, 4.073, 9.951], [6.992, 6.848, 9.845], [4.079, 9.766, 9.839], [6.84, 1.441, 9.938], [9.63, 4.227, 9.856], [1.299, 6.99, 9.931], [9.769, 9.605, 9.914], [1.46, 1.295, 9.821], [6.064, 5.078, 11.099], [8.793, 7.786, 11.138], [4.993, 0.456, 11.097], [7.778, 3.323, 11.178], [10.526, 6.053, 11.121], [2.267, 8.878, 11.141], [0.505, 10.592, 11.053], [3.253, 2.179, 11.162], [2.649, 8.549, 12.595], [8.172, 2.996, 12.63], [5.509, -0.147, 13.011], [8.383, 8.143, 12.577], [5.562, 5.683, 13.017], [-0.014, 11.196, 12.969], [11.018, 5.483, 13.049], [2.841, 2.509, 12.607]], "held_atoms": [0, 1, 2, 3, 4, 5, 6, 7, 8, 9, 10, 11, 12, 13, 14, 15, 16, 17, 18, 19, 20, 21, 22, 23, 24, 25, 26, 27, 28, 29, 30, 31], "kicked_atoms": [68, 78], "direction_of_the_kick": [0, 0, 1], "moves_of_over_0.2_Å_by_the_end_of_the_trial_at_8.046_eV": {"Si 42": [-0.04, -0.1, 0.17], "Si 44": [0.1, 0.06, 0.18], "Si 52": [0.07, 0.14, 0.26], "Ge 53": [-0.1, -0.1, 0.28], "Ge 54": [0.05, -0.08, 0.19], "Si 57": [0.09, 0.11, 0.33], "Si 58": [-0.06, -0.12, 0.18], "Ge 60": [0.4, 0.24, 0.13], "Ge 61": [-0.31, -0.46, 0.2], "Si 62": [-0.06, -0.1, 0.33], "Ge 65": [-0.28, 0.31, 0.72], "Ge 67": [0.28, 0.16, 0.08], "Si 68": [-0.2, 0.38, 4.57], "Ge 69": [-0.23, -0.33, 0.11], "H 72": [-0.17, -0.23, 0.13], "H 73": [0.19, 0.09, 0.09], "H 75": [-0.7, 0.74, 0.32], "Cl 78": [-1.52, 1.63, 4.6]}}, "run_times": ["r²SCAN relaxation in VASP (80 atoms): 739 s on 32 vCPUs (AMD EPYC).", "single point in VASP (r²SCAN), 6 runs (78 to 80 atoms): 65 to 839 s each on 32 vCPUs (AMD EPYC, Intel Xeon).", "single points of a free atom or molecule in VASP, in several spin states (r²SCAN), 3 runs (2 atoms): 32 to 59 s each on 16 vCPUs (AMD EPYC, Intel Xeon).", "a leg of a r²SCAN trajectory in VASP, 6 runs (80 atoms): 2,145 to 4,963 s each on 32 vCPUs (AMD EPYC, Intel Xeon).", "PBEsol relaxation in VASP (80 atoms): 248 s on 32 vCPUs (AMD EPYC).", "a leg of a PBEsol trajectory in VASP, 3 runs (80 atoms): 1,126 to 4,533 s each on 32 vCPUs (AMD EPYC).", "single point in VASP (PBEsol), 2 runs (78 atoms): 174 to 177 s each on 32 vCPUs (AMD EPYC).", "single points of a free atom or molecule in VASP, in several spin states (PBEsol), 2 runs (2 atoms): 20 to 25 s each on 16 vCPUs (AMD EPYC, Intel Xeon).", "RPBE relaxation in VASP (80 atoms): 252 s on 32 vCPUs (AMD EPYC).", "a leg of a RPBE trajectory in VASP, 4 runs (80 atoms): 605 to 4,528 s each on 32 vCPUs (AMD EPYC).", "single point in VASP (RPBE), 2 runs (78 atoms): 165 to 207 s each on 32 vCPUs (AMD EPYC).", "single points of a free atom or molecule in VASP, in several spin states (RPBE), 2 runs (2 atoms): 23 to 34 s each on 16 vCPUs (AMD EPYC, Intel Xeon).", "single points in VASP (r²SCAN, r²SCAN+rVV10, PBEsol, RPBE), 2 runs (78 to 80 atoms): 178 to 295 s each on 32 vCPUs (AMD EPYC).", "single points of a free atom or molecule in VASP, in several spin states (r²SCAN, r²SCAN+rVV10, PBEsol, RPBE) (2 atoms): 60 s on 16 vCPUs (AMD EPYC).", "r²SCAN single point in VASP, with Bader's charges by critic2 (80 atoms): 117 s on 32 vCPUs (AMD EPYC).", "single points in VASP (r²SCAN, HSE06), 2 runs (78 to 80 atoms): 855 to 1,666 s each on 32 vCPUs (Intel Xeon).", "single points of a free atom or molecule in VASP, in several spin states (r²SCAN, HSE06) (2 atoms): 61 s on 16 vCPUs (AMD EPYC)."]}